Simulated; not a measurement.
{"material": "Nb₃Ga₂ on Si(001)", "family": "metallic compounds on silicon and germanium", "design": {"semiconductor": "Si", "face": "(001)", "contact": "Nb3Ga2"}, "name": "Nb₃Ga₂ on Si(001)", "semiconductor": "Si", "semiconductor_face": "(001)", "contact": "Nb3Ga2", "contact_structure": "relaxed from COD 1523839", "contact_space_group": "P4/mbm", "spin": "none, so any magnetic order is left out", "terminating_element": null, "segregated_element": null, "method": "Periodic cells of alternating semiconductor and contact, each with two interfaces and its own orientation of the contact, which takes the strain. The learned potential PET-MAD chose each cell's endings and arrangement. Our DFT code then relaxed all but the semiconductor's middle in r²SCAN (PAW, 480 eV). A barrier joins r²SCAN's Fermi level to the bulk's HSE06 band edges through the electrostatic potential in that middle, with spin–orbit coupling in the valence edge. It and the interface energy are means of the cell's two interfaces. The interface energy is against the bulk semiconductor and the strained contact, whose strain energy is the learned potential's, at the chemical potentials given, which are in the middle of any range that is left free, and against the pure element for any added atoms. That with no reservoir has each cell at the potentials that favour it least, of those that the two crystals allow. A relaxation has settled once its forces are under 0.12 eV/Å and the next step promises under 0.03 eV, or once they are under 0.35 eV/Å and two steps have gained under 0.03 eV.", "check_against_measurements": {"summary": "This method failed its comparison with measurements on such contacts. Against published barriers of 12 compound contacts on Si and Ge, half of them sputtered nitrides and most with one reading, it was 0.30 eV off (root mean square). The difference between two contacts was 0.36 eV off, which is worse than the 0.26 eV of predicting none, and had the right sign in only 7 of 18 pairs that differ by 0.2 eV or more. Three of the nitrides, including the worst miss, had an amorphous layer at the interface, which the calculation lacks, but it fails without them too. SiGe and interface energies are unchecked. So these values are this method's, and aren't known to be a real contact's.", "properties": {}}, "notes": ["every interface is clean and at 0 K; the search lets the outer 3 to 4 Å of each crystal mix, which for a reactive metal can take up most or all of the contact, as that may be only 11 Å thick", "the search is short and can miss the lowest arrangement, and the barriers have no image lowering or band bending", "the k-mesh is shifted to leave out the zone's centre, so states at a band's very edge aren't sampled; a negative barrier means that the Fermi level lies in the band, and its size is rough", "VASP supplied the band edges' small steps from the k-mesh to the true extrema, and the spin–orbit shift"], "caution": "Some of these results are doubtful; see the notes after them.", "electron_barrier_eV": 0.33, "hole_barrier_eV": 0.79, "hse06_band_gap_eV": 1.12, "interface_energy_J_per_m2": 1.2, "interface_energy_with_no_reservoir_J_per_m2": 1.38, "values_are": "means over the cells", "cells_without_a_result": 0, "barrier_standard_error_eV": 0.14, "barrier_standard_error_is": "from the 0.14 eV by which such a contact's cells usually scatter", "chemical_potentials_against_the_elements_eV": {"Si": 0.0, "Nb": -0.37, "Ga": -0.56}, "cells": [{"contact_face": "(100)", "contact_strains_percent": [-0.4, -2.0], "area_angstrom2": 118.4, "formula": "Ga50Nb82Si128", "electron_barrier_eV": 0.33, "hole_barrier_eV": 0.79, "interface_energy_J_per_m2": 1.2, "depth_of_the_deepest_atom_whose_bonding_differs_from_the_bulks_angstrom": 4.2, "k_mesh": [4, 2, 1], "largest_force_eV_per_angstrom": 0.11, "relaxation_settled": true, "thickest_mixed_layer_angstrom": 1.5, "contact_atoms": 132, "contact_atoms_over_3.6_angstrom_from_the_semiconductors": 91, "structure_from_the_learned_potential": {"lattice_angstrom": [[7.693, 0.0, 0.0], [0.0, 15.386, 0.0], [-2.626, -5.285, 39.54]], "species": ["Ga", "Ga", "Ga", "Ga", "Ga", "Nb", "Nb", "Nb", "Nb", "Nb", "Nb", "Nb", "Nb", "Nb", "Nb", "Ga", "Ga", "Ga", "Ga", "Ga", "Si", "Nb", "Nb", "Nb", "Nb", "Si", "Si", "Si", "Si", "Si", "Si", "Si", "Nb", "Si", "Si", "Si", "Si", "Si", "Si", "Si", "Si", "Si", "Si", "Si", "Si", "Si", "Si", "Si", "Si", "Si", "Si", "Si", "Si", "Si", "Si", "Si", "Si", "Si", "Si", "Si", "Si", "Si", "Si", "Si", "Si", "Si", "Si", "Si", "Si", "Si", "Si", "Si", "Si", "Si", "Si", "Si", "Si", "Si", "Si", "Si", "Si", "Si", "Si", "Si", "Si", "Si", "Si", "Si", "Si", "Si", "Si", "Si", "Si", "Si", "Si", "Si", "Si", "Si", "Si", "Si", "Si", "Si", "Si", "Si", "Si", "Si", "Si", "Si", "Si", "Si", "Si", "Si", "Si", "Si", "Si", "Si", "Si", "Si", "Si", "Si", "Si", "Si", "Si", "Si", "Si", "Si", "Si", "Si", "Si", "Si", "Si", "Si", "Si", "Si", "Si", "Si", "Si", "Si", "Si", "Si", "Si", "Si", "Si", "Si", "Si", "Nb", "Nb", "Si", "Si", "Si", "Si", "Si", "Si", "Si", "Si", "Nb", "Nb", "Nb", "Nb", "Nb", "Ga", "Ga", "Ga", "Ga", "Nb", "Ga", "Nb", "Nb", "Nb", "Nb", "Nb", "Nb", "Nb", "Nb", "Nb", "Ga", "Ga", "Ga", "Ga", "Ga", "Nb", "Nb", "Nb", "Nb", "Nb", "Ga", "Ga", "Ga", "Ga", "Ga", "Nb", "Nb", "Nb", "Nb", "Nb", "Nb", "Nb", "Nb", "Nb", "Nb", "Ga", "Ga", "Ga", "Ga", "Ga", "Nb", "Nb", "Nb", "Nb", "Nb", "Ga", "Ga", "Ga", "Ga", "Ga", "Nb", "Nb", "Nb", "Nb", "Nb", "Nb", "Nb", "Nb", "Nb", "Nb", "Ga", "Ga", "Ga", "Ga", "Ga", "Nb", "Nb", "Nb", "Nb", "Nb", "Ga", "Ga", "Ga", "Ga", "Ga", "Nb", "Nb", "Nb", "Nb", "Nb", "Nb", "Nb", "Nb", "Nb", "Nb", "Ga", "Ga", "Ga", "Ga", "Ga", "Nb", "Nb", "Nb", "Nb", "Nb"], "cartesian_positions_angstrom": [[1.794, 8.873, -13.684], [6.432, 14.969, -13.655], [0.172, 12.196, -13.622], [3.35, 5.877, -13.535], [4.994, 2.716, -13.473], [1.483, 14.537, -13.389], [4.415, 8.356, -13.34], [2.824, 11.435, -13.301], [6.068, 5.262, -13.146], [7.572, 2.053, -13.086], [7.463, 9.951, -12.534], [3.031, 3.701, -12.136], [1.248, 6.765, -12.153], [4.581, 0.491, -12.054], [5.76, 12.91, -11.958], [4.862, 10.501, -11.914], [2.036, 1.182, -11.824], [6.42, 7.676, -11.801], [0.49, 4.146, -11.683], [3.18, 13.558, -11.735], [7.414, 14.97, -11.355], [2.315, 9.383, -11.155], [4.153, 6.294, -10.989], [0.815, 12.448, -10.986], [5.642, 3.425, -10.851], [6.969, 5.793, -10.476], [7.501, 1.657, -10.261], [4.52, 8.685, -10.234], [3.614, 1.979, -10.097], [0.06, 10.143, -9.933], [2.298, 4.818, -9.906], [4.642, 14.268, -9.766], [3.713, 11.592, -9.819], [2.15, 7.228, -9.65], [6.404, 12.457, -9.494], [2.12, 13.561, -8.991], [5.41, 5.753, -8.778], [1.711, 1.799, -8.781], [5.617, 1.932, -8.738], [1.993, 9.797, -8.636], [5.951, 9.5, -8.604], [1.875, 3.857, -7.683], [5.611, 15.264, -7.659], [5.796, 11.498, -7.442], [2.046, 11.766, -7.433], [1.862, 15.312, -7.457], [5.729, 3.861, -7.44], [1.962, 7.82, -7.4], [5.838, 7.57, -7.352], [3.902, 11.565, -6.062], [3.804, -0.011, -6.135], [3.757, 3.847, -6.17], [3.881, 7.689, -6.084], [0.064, 11.559, -6.126], [-0.115, -0.057, -6.192], [0.021, 3.887, -6.18], [0.053, 7.674, -6.066], [3.846, 13.462, -4.76], [3.846, 1.923, -4.76], [3.846, 5.77, -4.76], [3.846, 9.616, -4.76], [0.0, 13.462, -4.76], [0.0, 1.923, -4.76], [0.0, 5.77, -4.76], [0.0, 9.616, -4.76], [5.77, 9.616, -3.4], [5.77, 13.462, -3.4], [5.77, 1.923, -3.4], [5.77, 5.77, -3.4], [1.923, 9.616, -3.4], [1.923, 13.462, -3.4], [1.923, 1.923, -3.4], [1.923, 5.77, -3.4], [5.77, 11.539, -2.04], [5.77, 15.386, -2.04], [5.77, 3.846, -2.04], [5.77, 7.693, -2.04], [1.923, 11.539, -2.04], [1.923, 15.386, -2.04], [1.923, 3.846, -2.04], [1.923, 7.693, -2.04], [0.0, 7.693, -0.68], [0.0, 11.539, -0.68], [0.0, 0.0, -0.68], [0.0, 3.846, -0.68], [3.846, 7.693, -0.68], [3.846, 11.539, -0.68], [3.846, 0.0, -0.68], [3.846, 3.846, -0.68], [0.0, 9.616, 0.68], [0.0, 13.462, 0.68], [0.0, 1.923, 0.68], [0.0, 5.77, 0.68], [3.846, 9.616, 0.68], [3.846, 13.462, 0.68], [3.846, 1.923, 0.68], [3.846, 5.77, 0.68], [1.923, 5.77, 2.04], [1.923, 9.616, 2.04], [1.923, 13.462, 2.04], [1.923, 1.923, 2.04], [5.77, 5.77, 2.04], [5.77, 9.616, 2.04], [5.77, 13.462, 2.04], [5.77, 1.923, 2.04], [1.923, 7.693, 3.4], [1.923, 11.539, 3.4], [1.923, 15.386, 3.4], [1.923, 3.846, 3.4], [5.77, 7.693, 3.4], [5.77, 11.539, 3.4], [5.77, 15.386, 3.4], [5.77, 3.846, 3.4], [3.846, 3.846, 4.76], [3.846, 7.693, 4.76], [3.846, 11.539, 4.76], [3.846, 0.0, 4.76], [0.0, 3.846, 4.76], [0.0, 7.693, 4.76], [0.0, 11.539, 4.76], [0.0, 0.0, 4.76], [3.756, 5.723, 6.175], [3.829, 9.653, 6.169], [3.815, 13.452, 6.068], [3.939, 1.937, 6.125], [7.738, 5.736, 6.185], [7.59, 9.626, 6.13], [7.662, 13.442, 6.087], [0.11, 1.953, 6.071], [1.892, 13.447, 7.401], [5.728, 13.413, 7.385], [5.738, 5.594, 7.415], [1.833, 9.646, 7.412], [5.918, 1.926, 7.431], [2.015, 2.017, 7.464], [5.713, 9.615, 7.619], [1.895, 5.68, 7.749], [5.553, 7.546, 8.629], [1.724, 0.064, 8.662], [5.836, -0.044, 8.656], [1.4, 11.5, 8.763], [1.647, 7.757, 8.783], [6.055, 3.753, 8.909], [2.457, 2.915, 9.638], [5.788, 12.756, 9.629], [3.14, 13.48, 9.761], [-0.154, 1.677, 9.887], [3.87, 0.525, 9.862], [6.029, 10.352, 9.95], [0.531, 4.397, 10.074], [3.722, 7.72, 10.129], [7.262, 7.63, 10.17], [0.87, 14.353, 10.676], [2.676, 11.092, 10.709], [5.383, 4.971, 10.797], [2.842, 5.45, 10.962], [0.115, 11.886, 11.014], [4.54, 2.57, 11.114], [1.637, 8.722, 11.192], [6.05, 14.855, 11.191], [4.128, 9.642, 11.878], [6.93, 3.466, 12.037], [5.389, 6.955, 12.047], [0.739, 0.744, 12.177], [4.879, 12.227, 12.113], [2.352, 12.959, 12.215], [0.16, 6.009, 12.161], [1.807, 3.065, 12.242], [6.683, 9.267, 12.208], [3.315, -0.043, 12.427], [4.931, 4.63, 13.409], [1.94, 10.696, 13.42], [3.375, 7.665, 13.456], [0.311, 13.884, 13.508], [6.361, 1.468, 13.524], [6.919, 11.408, 13.644], [2.238, 5.218, 13.669], [3.767, 2.16, 13.716], [5.326, 14.329, 13.733], [0.763, 8.165, 13.716], [1.474, 0.965, 14.692], [3.047, 13.245, 14.701], [-0.07, 4.034, 14.626], [6.105, 7.101, 14.636], [4.606, 10.171, 14.581], [6.843, 15.162, 15.544], [0.725, 12.08, 15.486], [5.296, 2.898, 15.512], [3.776, 5.932, 15.49], [2.266, 9.026, 15.495], [5.789, 12.685, 15.83], [7.314, 9.62, 15.747], [4.232, 0.411, 15.811], [2.658, 3.482, 15.807], [1.156, 6.548, 15.83], [1.155, 14.235, 16.923], [2.714, 11.175, 16.899], [7.296, 1.936, 16.91], [5.773, 5.026, 16.903], [4.234, 8.084, 16.89], [3.812, 13.653, 17.259], [5.347, 10.543, 17.217], [2.26, 1.334, 17.257], [0.704, 4.406, 17.239], [6.871, 7.506, 17.23], [6.114, 14.796, 18.136], [-0.036, 11.718, 18.106], [4.565, 2.491, 18.12], [3.024, 5.568, 18.1], [1.494, 8.65, 18.096], [0.729, 0.571, 19.001], [2.278, 12.879, 19.002], [6.878, 3.637, 18.988], [5.333, 6.729, 18.977], [3.809, 9.801, 18.978], [4.907, 12.266, 19.319], [6.436, 9.2, 19.312], [3.363, -0.045, 19.34], [1.822, 3.035, 19.321], [0.268, 6.117, 19.31], [0.299, 13.812, 20.41], [1.821, 10.736, 20.383], [6.444, 1.494, 20.417], [4.888, 4.57, 20.374], [3.343, 7.655, 20.375], [5.356, 14.413, 20.743], [6.889, 11.351, 20.722], [3.81, 2.098, 20.737], [2.257, 5.183, 20.707], [0.723, 8.271, 20.704], [1.503, 0.935, 21.614], [3.049, 13.26, 21.636], [-0.054, 4.026, 21.58], [6.097, 7.115, 21.569], [4.565, 10.197, 21.592], [6.903, 15.153, 22.511], [0.733, 12.109, 22.48], [5.335, 2.883, 22.484], [3.785, 5.936, 22.446], [2.229, 9.052, 22.461], [5.798, 12.725, 22.82], [7.315, 9.652, 22.789], [4.272, 0.388, 22.843], [2.685, 3.46, 22.8], [1.171, 6.572, 22.778], [1.188, 14.207, 23.966], [2.699, 11.172, 23.902], [7.353, 1.927, 23.85], [5.765, 5.058, 23.866], [4.264, 8.138, 23.737], [3.844, 13.622, 24.301], [5.339, 10.608, 24.204], [2.268, 1.29, 24.226], [0.691, 4.437, 24.16], [6.864, 7.497, 24.154], [6.136, 14.775, 25.155], [0.014, 11.707, 25.092], [4.532, 2.486, 25.069], [2.971, 5.623, 25.045], [1.463, 8.633, 25.108]]}, "structure_relaxed_in_r2scan": {"lattice_angstrom": [[7.693, 0.0, 0.0], [0.0, 15.386, 0.0], [-2.604, -5.258, 39.573]], "species": ["Ga", "Ga", "Ga", "Ga", "Ga", "Nb", "Nb", "Nb", "Nb", "Nb", "Nb", "Nb", "Nb", "Nb", "Nb", "Ga", "Ga", "Ga", "Ga", "Ga", "Si", "Nb", "Nb", "Nb", "Nb", "Si", "Si", "Si", "Si", "Si", "Si", "Si", "Nb", "Si", "Si", "Si", "Si", "Si", "Si", "Si", "Si", "Si", "Si", "Si", "Si", "Si", "Si", "Si", "Si", "Si", "Si", "Si", "Si", "Si", "Si", "Si", "Si", "Si", "Si", "Si", "Si", "Si", "Si", "Si", "Si", "Si", "Si", "Si", "Si", "Si", "Si", "Si", "Si", "Si", "Si", "Si", "Si", "Si", "Si", "Si", "Si", "Si", "Si", "Si", "Si", "Si", "Si", "Si", "Si", "Si", "Si", "Si", "Si", "Si", "Si", "Si", "Si", "Si", "Si", "Si", "Si", "Si", "Si", "Si", "Si", "Si", "Si", "Si", "Si", "Si", "Si", "Si", "Si", "Si", "Si", "Si", "Si", "Si", "Si", "Si", "Si", "Si", "Si", "Si", "Si", "Si", "Si", "Si", "Si", "Si", "Si", "Si", "Si", "Si", "Si", "Si", "Si", "Si", "Si", "Si", "Si", "Si", "Si", "Si", "Si", "Nb", "Nb", "Si", "Si", "Si", "Si", "Si", "Si", "Si", "Si", "Nb", "Nb", "Nb", "Nb", "Nb", "Ga", "Ga", "Ga", "Ga", "Nb", "Ga", "Nb", "Nb", "Nb", "Nb", "Nb", "Nb", "Nb", "Nb", "Nb", "Ga", "Ga", "Ga", "Ga", "Ga", "Nb", "Nb", "Nb", "Nb", "Nb", "Ga", "Ga", "Ga", "Ga", "Ga", "Nb", "Nb", "Nb", "Nb", "Nb", "Nb", "Nb", "Nb", "Nb", "Nb", "Ga", "Ga", "Ga", "Ga", "Ga", "Nb", "Nb", "Nb", "Nb", "Nb", "Ga", "Ga", "Ga", "Ga", "Ga", "Nb", "Nb", "Nb", "Nb", "Nb", "Nb", "Nb", "Nb", "Nb", "Nb", "Ga", "Ga", "Ga", "Ga", "Ga", "Nb", "Nb", "Nb", "Nb", "Nb", "Ga", "Ga", "Ga", "Ga", "Ga", "Nb", "Nb", "Nb", "Nb", "Nb", "Nb", "Nb", "Nb", "Nb", "Nb", "Ga", "Ga", "Ga", "Ga", "Ga", "Nb", "Nb", "Nb", "Nb", "Nb"], "cartesian_positions_angstrom": [[1.774, 8.82, -13.664], [6.413, 14.949, -13.633], [0.132, 12.16, -13.607], [3.319, 5.851, -13.548], [4.96, 2.693, -13.477], [1.466, 14.493, -13.401], [4.42, 8.325, -13.323], [2.806, 11.385, -13.299], [6.043, 5.247, -13.161], [7.565, 2.054, -13.13], [7.45, 9.912, -12.494], [3.021, 3.689, -12.111], [1.229, 6.705, -12.14], [4.548, 0.497, -12.043], [5.749, 12.913, -11.912], [4.865, 10.5, -11.916], [1.995, 1.152, -11.852], [6.429, 7.632, -11.802], [0.465, 4.096, -11.685], [3.195, 13.518, -11.774], [7.448, 14.98, -11.347], [2.315, 9.396, -11.149], [4.125, 6.297, -10.991], [0.811, 12.468, -10.96], [5.586, 3.422, -10.845], [6.953, 5.742, -10.497], [7.446, 1.675, -10.317], [4.57, 8.696, -10.296], [3.556, 1.947, -10.1], [0.08, 10.181, -9.915], [2.278, 4.815, -9.914], [4.57, 14.313, -9.799], [3.702, 11.598, -9.805], [2.108, 7.215, -9.672], [6.421, 12.637, -9.438], [2.129, 13.592, -8.99], [5.428, 5.792, -8.795], [1.647, 1.814, -8.779], [5.555, 1.957, -8.716], [2.012, 9.774, -8.638], [5.952, 9.518, -8.624], [1.831, 3.866, -7.669], [5.64, 15.259, -7.68], [5.78, 11.518, -7.46], [2.068, 11.773, -7.448], [1.853, 15.327, -7.444], [5.704, 3.895, -7.438], [1.973, 7.805, -7.415], [5.861, 7.591, -7.361], [3.896, 11.568, -6.055], [3.816, -0.012, -6.148], [3.736, 3.851, -6.166], [3.897, 7.686, -6.09], [0.062, 11.56, -6.143], [-0.118, -0.051, -6.181], [-0.013, 3.885, -6.166], [0.068, 7.674, -6.062], [3.846, 13.462, -4.76], [3.846, 1.923, -4.76], [3.846, 5.77, -4.76], [3.846, 9.616, -4.76], [0.0, 13.462, -4.76], [0.0, 1.923, -4.76], [0.0, 5.77, -4.76], [0.0, 9.616, -4.76], [5.77, 9.616, -3.4], [5.77, 13.462, -3.4], [5.77, 1.923, -3.4], [5.77, 5.77, -3.4], [1.923, 9.616, -3.4], [1.923, 13.462, -3.4], [1.923, 1.923, -3.4], [1.923, 5.77, -3.4], [5.77, 11.539, -2.04], [5.77, 15.386, -2.04], [5.77, 3.846, -2.04], [5.77, 7.693, -2.04], [1.923, 11.539, -2.04], [1.923, 15.386, -2.04], [1.923, 3.846, -2.04], [1.923, 7.693, -2.04], [0.0, 7.693, -0.68], [0.0, 11.539, -0.68], [0.0, 0.0, -0.68], [0.0, 3.846, -0.68], [3.846, 7.693, -0.68], [3.846, 11.539, -0.68], [3.846, 0.0, -0.68], [3.846, 3.846, -0.68], [0.0, 9.616, 0.68], [0.0, 13.462, 0.68], [0.0, 1.923, 0.68], [0.0, 5.77, 0.68], [3.846, 9.616, 0.68], [3.846, 13.462, 0.68], [3.846, 1.923, 0.68], [3.846, 5.77, 0.68], [1.923, 5.77, 2.04], [1.923, 9.616, 2.04], [1.923, 13.462, 2.04], [1.923, 1.923, 2.04], [5.77, 5.77, 2.04], [5.77, 9.616, 2.04], [5.77, 13.462, 2.04], [5.77, 1.923, 2.04], [1.923, 7.693, 3.4], [1.923, 11.539, 3.4], [1.923, 15.386, 3.4], [1.923, 3.846, 3.4], [5.77, 7.693, 3.4], [5.77, 11.539, 3.4], [5.77, 15.386, 3.4], [5.77, 3.846, 3.4], [3.846, 3.846, 4.76], [3.846, 7.693, 4.76], [3.846, 11.539, 4.76], [3.846, 0.0, 4.76], [0.0, 3.846, 4.76], [0.0, 7.693, 4.76], [0.0, 11.539, 4.76], [0.0, 0.0, 4.76], [3.73, 5.726, 6.18], [3.822, 9.653, 6.155], [3.836, 13.454, 6.064], [3.978, 1.938, 6.128], [7.726, 5.747, 6.176], [7.567, 9.634, 6.119], [7.663, 13.43, 6.099], [0.138, 1.954, 6.07], [1.915, 13.465, 7.376], [5.726, 13.446, 7.424], [5.726, 5.604, 7.404], [1.819, 9.707, 7.379], [5.973, 1.947, 7.441], [2.051, 2.011, 7.468], [5.69, 9.62, 7.632], [1.864, 5.74, 7.77], [5.515, 7.55, 8.65], [1.677, 0.053, 8.65], [5.794, -0.018, 8.689], [1.436, 11.513, 8.803], [1.59, 7.848, 8.763], [6.124, 3.798, 8.916], [2.508, 2.958, 9.587], [5.794, 12.78, 9.671], [3.096, 13.493, 9.75], [-0.18, 1.696, 9.913], [3.818, 0.538, 9.857], [6.005, 10.39, 9.986], [0.538, 4.49, 10.059], [3.684, 7.732, 10.153], [7.22, 7.614, 10.205], [0.859, 14.389, 10.696], [2.671, 11.085, 10.729], [5.442, 4.995, 10.819], [2.898, 5.458, 10.99], [0.113, 11.902, 11.03], [4.575, 2.567, 11.086], [1.609, 8.716, 11.221], [6.047, 14.874, 11.206], [4.109, 9.633, 11.9], [6.94, 3.476, 12.047], [5.369, 6.957, 12.085], [0.753, 0.752, 12.198], [4.868, 12.206, 12.157], [2.342, 12.96, 12.203], [0.18, 6.024, 12.221], [1.804, 3.081, 12.1], [6.669, 9.267, 12.21], [3.324, -0.041, 12.415], [4.974, 4.628, 13.441], [1.934, 10.686, 13.422], [3.365, 7.647, 13.496], [0.307, 13.871, 13.52], [6.354, 1.461, 13.527], [6.916, 11.397, 13.666], [2.258, 5.165, 13.678], [3.737, 2.183, 13.7], [5.318, 14.32, 13.749], [0.741, 8.175, 13.738], [1.475, 0.96, 14.729], [3.045, 13.241, 14.699], [-0.061, 4.01, 14.636], [6.105, 7.08, 14.672], [4.604, 10.156, 14.602], [6.838, 15.162, 15.557], [0.725, 12.076, 15.511], [5.295, 2.884, 15.528], [3.779, 5.917, 15.516], [2.261, 9.025, 15.521], [5.785, 12.685, 15.842], [7.309, 9.62, 15.775], [4.208, 0.398, 15.808], [2.658, 3.471, 15.839], [1.16, 6.536, 15.821], [1.15, 14.228, 16.949], [2.712, 11.168, 16.93], [7.293, 1.926, 16.94], [5.766, 5.011, 16.942], [4.224, 8.071, 16.926], [3.809, 13.648, 17.268], [5.344, 10.537, 17.231], [2.261, 1.329, 17.281], [0.7, 4.405, 17.25], [6.878, 7.495, 17.245], [6.11, 14.788, 18.153], [-0.041, 11.711, 18.131], [4.567, 2.482, 18.139], [3.024, 5.555, 18.119], [1.496, 8.636, 18.116], [0.725, 0.56, 19.025], [2.275, 12.87, 19.027], [6.878, 3.631, 19.016], [5.332, 6.721, 19.003], [3.804, 9.795, 19.003], [4.909, 12.264, 19.331], [6.438, 9.194, 19.323], [3.364, -0.049, 19.353], [1.821, 3.032, 19.334], [0.273, 6.112, 19.324], [0.298, 13.807, 20.437], [1.82, 10.73, 20.416], [6.445, 1.49, 20.441], [4.89, 4.567, 20.406], [3.345, 7.655, 20.409], [5.351, 14.406, 20.761], [6.885, 11.339, 20.743], [3.806, 2.092, 20.752], [2.258, 5.176, 20.727], [0.721, 8.26, 20.723], [1.5, 0.933, 21.634], [3.049, 13.252, 21.659], [-0.05, 4.022, 21.608], [6.1, 7.108, 21.594], [4.564, 10.19, 21.617], [6.899, 15.152, 22.537], [0.735, 12.104, 22.508], [5.335, 2.878, 22.504], [3.789, 5.937, 22.473], [2.227, 9.047, 22.492], [5.79, 12.713, 22.838], [7.3, 9.632, 22.805], [4.269, 0.391, 22.864], [2.682, 3.454, 22.821], [1.166, 6.558, 22.798], [1.173, 14.211, 23.996], [2.706, 11.164, 23.938], [7.344, 1.929, 23.877], [5.748, 5.036, 23.916], [4.258, 8.132, 23.781], [3.832, 13.629, 24.31], [5.342, 10.598, 24.227], [2.262, 1.289, 24.247], [0.689, 4.427, 24.196], [6.86, 7.474, 24.184], [6.13, 14.769, 25.178], [0.013, 11.7, 25.101], [4.539, 2.476, 25.092], [2.985, 5.597, 25.053], [1.471, 8.617, 25.119]]}}], "notes_on_the_results": {"notes": ["in its cell the two crystals have mixed, so the interface isn't abrupt: the barrier there is that of the mixed layer found, and not of the contact's own crystal and face, and the interface energy includes the heat of that reaction, as far as this thin cell and short search let it go", "the search could add or remove atoms at the chemical potentials given, as if from a reservoir, and the interface energy includes what that gained; had the two crystals been their only source, with pure elements left over, the same cells would give 1.38 J/m², or less if those elements reacted in turn"]}, "run_times": ["structure search with the learned potential PET-MAD (260 atoms): 1,677 s on 16 vCPUs (AMD EPYC).", "r²SCAN relaxation in our DFT code (260 atoms): 358 s on 60 vCPUs (AMD EPYC).", "r²SCAN single point in our DFT code (260 atoms): 473 s on 60 vCPUs (AMD EPYC)."]}